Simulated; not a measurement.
{"film": "amorphous GeSe₂", "gas": "H₂", "method": "Plane-wave PAW DFT in VASP 6.6.1, at Γ, in fixed periodic cells with one neutral molecule or atom of the gas. The learned potential PET-MAD-S 1.6, with D3, proposed the sites and paths, and chose the optimiser's steps. Any structure here was then relaxed on r²SCAN+rVV10's own forces, with a cutoff of 400 eV and VASP's standard PAW datasets for most non-metals. Those settings also gave the vibrations, and leave multiple bonds such as N₂'s about 1% too long. Energies are single points at those structures, with more accurate datasets and a cutoff of 600 eV, in r²SCAN+rVV10, rev-vdW-DF2, PBE0-D3(BJ) and r²SCAN. The last lacks long-range dispersion, and any of them may prefer another site or path than the first's. Spin is assumed to be absent. Energies have no zero-point or thermal term, unless they say so.", "cells": "The film is modelled by 6 periodic cells, with no surface, which were chosen from 10 for a low energy and a wide gap. First a learned NEP potential quenched them from the melt at a median of about 0.5 K/ps under 0.3 GPa, and the learned PET-MAD-S 1.6 annealed those. r²SCAN, in an earlier build of our DFT code, then aged each by keeping whichever of over 100 local disturbances lowered it, and r²SCAN+rVV10 relaxed it to zero stress. This case tried 5 of them, with their atoms relaxed again in VASP.", "check_against_measurements": "This case has no verdict of its own. r²SCAN+rVV10's medians, with zero-point energy, were compared with measurements by marks that were set beforehand. For He, Ne, H₂, O₂, Ar and N₂ in plain, melt-quenched amorphous SiO₂ they're 0.07 eV from silica glass's heats of solution on average, and five bind too strongly. That passes the mark of 0.1 eV, but is 64% of their mean size, so it shows little more than that they're small. SiO₂ of ordinary density that was built by bond switching does the same.", "known_errors": "These are in r²SCAN+rVV10, with percentages of the values' mean size. A case's cells scatter by 0.12 eV (33%) on average, as a standard deviation, so a median of five is itself rough. In cells of 22 films, nearly all of light elements, eight k-points, relaxing at the final settings, or single points in a second code (our DFT code) each moved the value by at most 0.006 eV (under 2%) on average, as did eight copies of the cell with one molecule, in the learned potential. A harder search from another seed found a site more than 0.05 eV lower in 1 of 30 cells, by 0.38 eV (57% of that one).", "film_alone": {"atoms_in_a_cell": {"Ge": 34, "Se": 68}, "density_g_per_cm3": 4.17, "median_gap_at_Γ_eV": {"r²SCAN+rVV10": 1.17, "rev-vdW-DF2": 0.94, "PBE0-D3(BJ)": 2.36, "r²SCAN": 1.17}}, "definitions": "A cell's energy of solution is that of moving one molecule or atom from the vacuum to the lowest site found in that cell, and is negative where it binds. The gas has to stay whole, with no new covalent bond, though it may bind to a metal's ion, and H₂O, NH₃, HF and H₂ to any cation. The potential relaxed it from dozens of starts in each cell, and r²SCAN+rVV10 from the lowest few of those. A real film also has rare sites that cells so small lack, which could hold the first of a gas more tightly. The gas's vibrations are harmonic, with the film held. One whose force constant is negative or under 0.05 eV/Å² is listed as soft, and is raised to that wherever it's used. The film's strain energy is that of its atoms as they stand, with the gas taken away, minus the relaxed film's. Two of the film's atoms count as bonded up to 0.33 Å beyond their covalent radii's sum, but not a metal to a metal, Si or Ge, nor two cations that only share an edge. A bond is listed as broken or made only if their distance also changes by more than 0.5 Å.", "cells_with_a_value": 5, "free_gas_in_r²SCAN+rVV10": {"bonds_Å": [0.742], "wavenumbers_per_cm": [4400]}, "median_energy_of_solution_eV": {"r²SCAN+rVV10": -0.11, "rev-vdW-DF2": -0.13, "PBE0-D3(BJ)": -0.16, "r²SCAN": -0.03}, "methods_with_dispersion_agree": {"on_the_sign": true, "spread_eV": 0.05, "as_a_percent_of_r²SCAN+rVV10's": 45}, "r²SCAN+rVV10's_median_with_the_gas's_zero-point_energy_eV": -0.06, "by_cell": {"cell 1": {"energy_above_the_free_gas_eV": {"r²SCAN+rVV10": -0.12, "rev-vdW-DF2": -0.13, "PBE0-D3(BJ)": -0.16, "r²SCAN": -0.03}, "r²SCAN+rVV10": {"zero-point_energy_above_the_free_gas's_eV": 0.06, "gas's_wavenumbers_per_cm": [150, 180, 210, 230, 270, 4310], "gas's_bonds_Å": [0.749], "nearest_contacts_Å": "H···Se 3.01, H···Se 3.26, H···Se 3.27, H···Se 3.36, H···Se 3.39, H···Se 3.41", "gas's_Bader_charge": -0.02, "from_its_centre_to_the_untouched_film's_nearest_atom_Å": 3.24, "film's_largest_move_Å": "Se 0.06", "film's_strain_energy_eV": 0.0, "film's_bonds_changed": "none", "gas's_atoms_from_its_centre_Å": "H -0.08 -0.24 0.28; H 0.08 0.24 -0.28", "film's_atoms_within_4_Å_of_that_centre": "Se -0.54 2.31 2.26; Se -1.33 -2.96 0.63; Se 2.81 0.76 1.67; Se -3.15 0.08 -1.40; Se 2.79 2.06 -0.29; Se -0.56 3.04 -2.07; Se 1.01 -2.66 -2.40; Se 0.37 -1.06 3.56; Ge -1.44 0.48 3.49; Ge 0.64 -3.80 -0.36"}}, "cell 2": {"energy_above_the_free_gas_eV": {"r²SCAN+rVV10": -0.12, "rev-vdW-DF2": -0.15, "PBE0-D3(BJ)": -0.16, "r²SCAN": -0.04}, "r²SCAN+rVV10": {"zero-point_energy_above_the_free_gas's_eV": 0.04, "gas's_wavenumbers_per_cm": ["soft", 120, 140, 150, 230, 4330], "gas's_bonds_Å": [0.748], "nearest_contacts_Å": "H···Se 3.33, H···Se 3.37, H···Se 3.54, H···Se 3.56, H···Se 3.58, H···Se 3.67", "gas's_Bader_charge": -0.01, "from_its_centre_to_the_untouched_film's_nearest_atom_Å": 3.56, "film's_largest_move_Å": "Se 0.07", "film's_strain_energy_eV": 0.0, "film's_bonds_changed": "none", "gas's_atoms_from_its_centre_Å": "H -0.02 -0.06 -0.37; H 0.02 0.06 0.37", "film's_atoms_within_4_Å_of_that_centre": "Se 1.39 -1.80 2.77; Se 2.51 2.00 -1.72; Se 0.06 3.65 -0.43; Se -1.89 -1.65 -2.68; Se -0.14 -3.60 -0.79; Se -3.36 -1.30 1.20; Se 2.48 -1.30 -2.61"}}, "cell 3": {"energy_above_the_free_gas_eV": {"r²SCAN+rVV10": -0.1, "rev-vdW-DF2": -0.12, "PBE0-D3(BJ)": -0.14, "r²SCAN": -0.02}, "r²SCAN+rVV10": {"zero-point_energy_above_the_free_gas's_eV": 0.05, "gas's_wavenumbers_per_cm": ["soft", 120, 190, 250, 280, 4320], "gas's_bonds_Å": [0.748], "nearest_contacts_Å": "H···Se 3.05, H···Se 3.21, H···Se 3.31, H···Se 3.45, H···Ge 3.48, H···Se 3.54", "gas's_Bader_charge": -0.02, "from_its_centre_to_the_untouched_film's_nearest_atom_Å": 3.15, "film's_largest_move_Å": "Se 0.05", "film's_strain_energy_eV": 0.0, "film's_bonds_changed": "none", "gas's_atoms_from_its_centre_Å": "H 0.35 0.11 -0.06; H -0.35 -0.11 0.06", "film's_atoms_within_4_Å_of_that_centre": "Se 0.48 1.53 -2.75; Se -2.58 -2.34 -0.53; Se 1.07 1.79 2.86; Se 0.55 -1.97 2.93; Se 3.49 -0.44 0.83; Ge 2.22 -0.30 2.85; Se 1.38 -3.60 0.05; Se -2.98 -0.03 2.62"}}, "cell 4": {"energy_above_the_free_gas_eV": {"r²SCAN+rVV10": -0.11, "rev-vdW-DF2": -0.13, "PBE0-D3(BJ)": -0.15, "r²SCAN": -0.02}, "r²SCAN+rVV10": {"zero-point_energy_above_the_free_gas's_eV": 0.05, "gas's_wavenumbers_per_cm": ["soft", 120, 170, 210, 240, 4340], "gas's_bonds_Å": [0.747], "nearest_contacts_Å": "H···Se 3.24, H···Se 3.28, H···Se 3.37, H···Se 3.38, H···Se 3.46, H···Se 3.51", "gas's_Bader_charge": -0.02, "from_its_centre_to_the_untouched_film's_nearest_atom_Å": 3.4, "film's_largest_move_Å": "Se 0.04", "film's_strain_energy_eV": 0.0, "film's_bonds_changed": "none", "gas's_atoms_from_its_centre_Å": "H 0.29 -0.13 0.20; H -0.29 0.13 -0.20", "film's_atoms_within_4_Å_of_that_centre": "Se -2.24 -2.33 -1.16; Se 2.54 2.17 -0.83; Se -0.74 3.46 0.08; Ge -1.60 1.18 2.99; Se 1.91 -1.73 2.51; Ge 1.50 1.79 -2.94; Se 0.65 2.27 2.95; Se -0.84 2.28 -2.92; Se -3.41 1.59 -0.57; Se 1.83 -0.55 -3.36"}}, "cell 5": {"energy_above_the_free_gas_eV": {"r²SCAN+rVV10": -0.11, "rev-vdW-DF2": -0.13, "PBE0-D3(BJ)": -0.16, "r²SCAN": -0.03}, "r²SCAN+rVV10": {"zero-point_energy_above_the_free_gas's_eV": 0.05, "gas's_wavenumbers_per_cm": ["soft", 150, 170, 230, 240, 4320], "gas's_bonds_Å": [0.748], "nearest_contacts_Å": "H···Se 3.25, H···Se 3.33, H···Se 3.39, H···Se 3.54, H···Se 3.63, H···Se 3.66", "gas's_Bader_charge": -0.02, "from_its_centre_to_the_untouched_film's_nearest_atom_Å": 3.45, "film's_largest_move_Å": "Se 0.10", "film's_strain_energy_eV": 0.0, "film's_bonds_changed": "none", "gas's_atoms_from_its_centre_Å": "H 0.11 -0.21 0.29; H -0.11 0.21 -0.29", "film's_atoms_within_4_Å_of_that_centre": "Se -1.77 0.53 3.02; Se 1.73 0.66 -3.03; Se 0.91 -2.48 2.46; Se -3.46 -1.18 0.24; Se 0.16 3.74 -0.25; Se 3.73 -0.18 0.48; Ge 3.34 1.21 -1.38; Se 1.93 1.15 3.30"}}}, "run_times": ["r²SCAN+rVV10 relaxation and vibrations of the free gas, in VASP (2 atoms): 198 s on 16 vCPUs (AMD EPYC).", "single points in r²SCAN+rVV10, then rev-vdW-DF2, then r²SCAN, then PBE0-D3(BJ), in VASP, 16 runs (2 to 104 atoms): 162 to 15,518 s each on 16 vCPUs (AMD EPYC, Intel Xeon).", "r²SCAN+rVV10 relaxation of the film alone, in VASP, 10 runs (102 atoms): 632 to 3,314 s each on 16 vCPUs (AMD EPYC, Intel Xeon).", "the search for sites and paths with the learned potential PET-MAD-S 1.6, 5 runs (104 atoms): 3,107 to 7,593 s each on 16 vCPUs (AMD EPYC).", "r²SCAN+rVV10 relaxation of the gas at a site, in VASP, 20 runs (104 atoms): 528 to 2,265 s each on 16 vCPUs (AMD EPYC, Intel Xeon).", "r²SCAN+rVV10 search for the saddle at a top, in VASP, 34 runs (104 atoms): 1,243 to 3,472 s each on 16 vCPUs (AMD EPYC, Intel Xeon).", "r²SCAN+rVV10 relaxations from both sides of the highest top, in VASP, 5 runs (104 atoms): 2,446 to 6,452 s each on 16 vCPUs (AMD EPYC, Intel Xeon).", "single points in r²SCAN+rVV10, in VASP, 10 runs (102 atoms): 671 to 1,591 s each on 16 vCPUs (AMD EPYC, Intel Xeon).", "r²SCAN+rVV10 vibrations of the gas in the held film, in VASP, 10 runs (104 atoms): 1,436 to 2,892 s each on 16 vCPUs (AMD EPYC, Intel Xeon)."]}